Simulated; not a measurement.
{"material": "Ag(111) on S-ended Ti₂SC(0001) (211 MAX structure)", "family": "metal films on conducting carbides and nitrides", "design": {"metal": "Ag(111)", "substrate": "Ti2SC(0001):S"}, "interface": "Ag(111) on S-ended Ti₂SC(0001) (211 MAX structure)", "metal_structure": "fcc", "model": "A clean film on a clean face, at 0 K. It is strained to a common cell with at least six of its atoms to a layer, and never to a smaller one or a multiple of that, even where the two lattices match, so it usually meets the face at many different sites. The work of adhesion is the work to part them, or twice the metal's surface energy if that is less. The contact angle follows from it by the Young–Dupré equation.", "method": "r²SCAN+rVV10 with PAW at 450 eV, in the DFT code. The learned potential PET-MAD searched for the face's reconstruction and the film's placing, and DFT relaxed the lowest that it found, with the ceramic's lower half held and the film's outer layers rigid. There is no dipole correction. Each material's crystal and surface energy, and an insulator's band edges, were calculated once beforehand, and aren't among this design's timed runs.", "check_against_measurements": {"summary": "The work of adhesion was compared with published wetting, mostly read at second hand (Samsonov 1980, Xiao 1996, Nicholas 1998, Frage 2002, and others). Nearly all is of liquid drops, whose works were divided by 0.78, the median ratio of the liquids' measured tensions to the calculated surface energies. Only six pairs on these crystals were scored, too few for a verdict. Changes between Ag, Cu, Co and Ni on TiN were 0.89 J/m² off, against 1.68 for predicting none. The one change of substrate was 2.7 J/m² off, against a single doubtful angle for Co on ZrN, so the least change is supported only for a change of metal. On TiN and TiC, Ag, Cu, Co and Sn came out 0.5 to 1.2 J/m² too high. Pairs that reacted in the laboratory or were disputed were left out, though some are allowed here, such as Co on TiC. The angle was not scored, and the height is unchecked. Those six are all on the rock salt structure. Two that were found later, Cu on Mo₂C and Ag on Ti₂SnC, were missed by 0.1 and 0.2 J/m². The second was calculated to wet fully, so its value is just twice silver's surface energy. The other structures are unchecked, as are films of Sb, Bi and compounds.", "properties": {"work of adhesion": {"bar": "missed, with an error in a change of 1.30 J/m² where at most 0.45 was allowed, on 4 independent changes where 8 were needed", "least_change_taken_as_resolved": "1.5 J/m²"}}}, "warnings": ["This face's ending names its highest atoms, or an ionic crystal's highest cation, which needn't make up its whole outer plane."], "work_of_adhesion_J_per_m2": 1.52, "work_to_part_J_per_m2": 1.52, "work_to_part_before_sides_relax_J_per_m2": 1.59, "work_to_part_by_PET_MAD_J_per_m2": 0.9, "given_back_as_sides_relax_J_per_m2": {"film": 0.01, "ceramic": 0.07}, "contact_angle_degrees": 77, "metal_surface_energy_J_per_m2": 1.24, "ceramic_surface_energy_mean_of_both_faces_J_per_m2": 2.76, "first_layer_above_highest_ceramic_atom_angstrom": 2.41, "first_layer_to_nearest_ceramic_atom": {"Ag–S": {"least_angstrom": 2.51, "mean_angstrom": 2.68, "film_atoms": 9, "film_atoms_near_the_least": 9, "near_means_within_angstrom": 0.35}, "Ag–Ti": {"least_angstrom": 3.95, "mean_angstrom": 4.16, "film_atoms": 9, "film_atoms_near_the_least": 9, "near_means_within_angstrom": 0.35}, "Ag–C": {"least_angstrom": 5.19, "mean_angstrom": 5.31, "film_atoms": 9, "film_atoms_near_the_least": 9, "near_means_within_angstrom": 0.35}}, "in_the_top_angstrom_of_a_cell_of_the_bare_face": "1 S", "area_angstrom2": 61.9, "film_principal_strains": [-0.0221, -0.0221], "angle_as_laid_between_film_shortest_in_plane_bond_and_face_shortest_repeat_degrees": 19.1, "k_mesh": [4, 4, 1], "crystals": ["Ti₂SC is indexed in P63/mmc, with a = 3.195 Å, c = 11.201 Å, as DFT relaxed it. It started from the Crystallography Open Database's entry 9008971, which PET-MAD relaxed first."], "structure_relaxed_by_PET_MAD": {"cell_angstrom": [[-1.598, 8.302, 0.0], [-7.989, 2.767, 0.0], [0.0, 0.0, 30.085]], "elements": ["S", "S", "S", "S", "S", "S", "S", "Ti", "Ti", "Ti", "Ti", "Ti", "Ti", "Ti", "C", "C", "C", "C", "C", "C", "C", "Ti", "Ti", "Ti", "Ti", "Ti", "Ti", "Ti", "S", "S", "S", "S", "S", "S", "S", "Ti", "Ti", "Ti", "Ti", "Ti", "Ti", "Ti", "C", "C", "C", "C", "C", "C", "C", "Ti", "Ti", "Ti", "Ti", "Ti", "Ti", "Ti", "Ag", "Ag", "Ag", "Ag", "Ag", "Ag", "Ag", "Ag", "Ag", "Ag", "Ag", "Ag", "Ag", "Ag", "Ag", "Ag", "Ag", "Ag", "Ag", "Ag", "Ag", "Ag", "Ag", "Ag", "Ag", "Ag", "Ag", "Ag", "Ag", "Ag", "Ag", "Ag", "Ag", "Ag", "Ag", "Ag"], "positions_angstrom": [[-1.603, 4.619, 14.926], [-6.395, 7.381, 14.935], [-7.993, 4.623, 14.948], [-4.796, 4.606, 14.953], [-7.986, 10.14, 14.916], [-3.198, 1.836, 14.948], [-3.178, 7.384, 14.942], [-3.195, 3.691, 13.395], [-7.99, 6.46, 13.389], [-1.596, 0.923, 13.395], [-6.389, 3.689, 13.394], [-1.596, 6.458, 13.381], [-6.391, 9.223, 13.385], [-4.792, 6.458, 13.4], [-7.986, 8.302, 12.165], [-4.787, 8.3, 12.172], [-6.387, 5.537, 12.174], [-3.196, 5.533, 12.172], [-4.793, 2.769, 12.171], [-1.598, 2.768, 12.172], [-1.595, 8.306, 12.169], [-1.597, 4.613, 11.065], [-6.388, 7.381, 11.066], [-7.987, 4.615, 11.068], [-4.793, 4.615, 11.069], [-7.988, 10.15, 11.064], [-3.194, 1.847, 11.068], [-3.195, 7.381, 11.067], [-3.195, 3.69, 9.363], [-7.989, 6.457, 9.363], [-1.598, 0.922, 9.363], [-6.391, 3.69, 9.363], [-1.598, 6.457, 9.363], [-6.391, 9.224, 9.363], [-4.793, 6.457, 9.363], [-1.598, 4.612, 7.686], [-6.391, 7.38, 7.686], [-7.988, 4.612, 7.686], [-4.793, 4.612, 7.686], [-7.988, 10.147, 7.686], [-3.195, 1.845, 7.686], [-3.195, 7.38, 7.686], [-7.989, 8.302, 6.503], [-4.793, 8.302, 6.503], [-6.391, 5.535, 6.503], [-3.195, 5.535, 6.503], [-4.793, 2.768, 6.503], [-1.598, 2.768, 6.503], [-0.0, 0.0, 6.503], [-3.196, 3.69, 5.5], [-7.989, 6.458, 5.5], [-1.598, 0.923, 5.5], [-6.391, 3.69, 5.5], [-1.598, 6.458, 5.5], [-6.391, 9.225, 5.5], [-4.794, 6.458, 5.5], [-5.593, 11.703, 17.399], [-2.904, 10.763, 17.395], [-8.27, 12.621, 17.392], [-5.058, 8.963, 17.414], [-2.42, 7.976, 17.435], [-7.742, 9.868, 17.451], [-6.117, 14.455, 17.364], [-3.436, 13.506, 17.444], [-8.75, 15.41, 17.437], [-6.658, 12.929, 19.783], [-3.993, 11.995, 19.808], [-9.313, 13.86, 19.805], [-6.126, 10.162, 19.813], [-3.454, 9.239, 19.816], [-8.79, 11.088, 19.812], [-7.17, 15.698, 19.8], [-4.521, 14.76, 19.807], [-9.845, 16.619, 19.82], [-7.718, 14.156, 22.232], [-5.055, 13.234, 22.232], [-2.392, 12.312, 22.232], [-7.185, 11.389, 22.232], [-4.522, 10.467, 22.232], [-1.859, 9.544, 22.232], [-6.653, 8.622, 22.232], [-3.99, 7.699, 22.232], [-1.327, 6.777, 22.232], [-5.587, 11.697, 24.585], [-2.924, 10.774, 24.585], [-8.25, 12.619, 24.585], [-5.055, 8.929, 24.585], [-2.392, 8.007, 24.585], [-7.718, 9.852, 24.585], [-6.12, 14.464, 24.585], [-3.457, 13.542, 24.585], [-8.783, 15.386, 24.585]]}, "structure_relaxed_by_DFT": {"cell_angstrom": [[-1.598, 8.302, 0.0], [-7.989, 2.767, 0.0], [0.0, 0.0, 30.085]], "elements": ["S", "S", "S", "S", "S", "S", "S", "Ti", "Ti", "Ti", "Ti", "Ti", "Ti", "Ti", "C", "C", "C", "C", "C", "C", "C", "Ti", "Ti", "Ti", "Ti", "Ti", "Ti", "Ti", "S", "S", "S", "S", "S", "S", "S", "Ti", "Ti", "Ti", "Ti", "Ti", "Ti", "Ti", "C", "C", "C", "C", "C", "C", "C", "Ti", "Ti", "Ti", "Ti", "Ti", "Ti", "Ti", "Ag", "Ag", "Ag", "Ag", "Ag", "Ag", "Ag", "Ag", "Ag", "Ag", "Ag", "Ag", "Ag", "Ag", "Ag", "Ag", "Ag", "Ag", "Ag", "Ag", "Ag", "Ag", "Ag", "Ag", "Ag", "Ag", "Ag", "Ag", "Ag", "Ag", "Ag", "Ag", "Ag", "Ag", "Ag", "Ag"], "positions_angstrom": [[-1.607, 4.618, 14.901], [-6.403, 7.379, 14.908], [-7.999, 4.622, 14.925], [-4.794, 4.604, 14.932], [-7.987, 10.138, 14.893], [-3.2, 1.827, 14.923], [-3.179, 7.387, 14.916], [-3.196, 3.689, 13.364], [-7.989, 6.457, 13.359], [-1.599, 0.921, 13.358], [-6.393, 3.689, 13.366], [-1.598, 6.456, 13.355], [-6.393, 9.225, 13.356], [-4.794, 6.456, 13.372], [-7.99, 8.3, 12.163], [-4.792, 8.298, 12.172], [-6.39, 5.534, 12.175], [-3.199, 5.532, 12.172], [-4.795, 2.767, 12.171], [-1.601, 2.766, 12.171], [-1.598, 8.304, 12.169], [-1.599, 4.61, 11.069], [-6.389, 7.377, 11.07], [-7.988, 4.612, 11.071], [-4.795, 4.612, 11.074], [-7.989, 10.147, 11.068], [-3.196, 1.844, 11.07], [-3.196, 7.377, 11.071], [-3.195, 3.69, 9.363], [-7.989, 6.457, 9.363], [-1.598, 0.922, 9.363], [-6.391, 3.69, 9.363], [-1.598, 6.457, 9.363], [-6.391, 9.224, 9.363], [-4.793, 6.457, 9.363], [-1.598, 4.612, 7.686], [-6.391, 7.38, 7.686], [-7.988, 4.612, 7.686], [-4.793, 4.612, 7.686], [-7.988, 10.147, 7.686], [-3.195, 1.845, 7.686], [-3.195, 7.38, 7.686], [-7.989, 8.302, 6.503], [-4.793, 8.302, 6.503], [-6.391, 5.535, 6.503], [-3.195, 5.535, 6.503], [-4.793, 2.768, 6.503], [-1.598, 2.768, 6.503], [0.0, 0.0, 6.503], [-3.196, 3.69, 5.5], [-7.989, 6.458, 5.5], [-1.598, 0.923, 5.5], [-6.391, 3.69, 5.5], [-1.598, 6.458, 5.5], [-6.391, 9.225, 5.5], [-4.794, 6.458, 5.5], [-5.598, 11.709, 17.32], [-2.903, 10.766, 17.345], [-8.275, 12.625, 17.319], [-5.054, 8.972, 17.344], [-2.424, 7.974, 17.358], [-7.743, 9.873, 17.378], [-6.114, 14.455, 17.304], [-3.431, 13.504, 17.367], [-8.74, 15.414, 17.356], [-6.66, 12.928, 19.694], [-3.993, 11.995, 19.71], [-9.311, 13.861, 19.707], [-6.126, 10.166, 19.711], [-3.456, 9.237, 19.717], [-8.795, 11.089, 19.708], [-7.17, 15.699, 19.702], [-4.522, 14.757, 19.708], [-9.844, 16.619, 19.713], [-7.716, 14.154, 22.099], [-5.053, 13.231, 22.099], [-2.39, 12.309, 22.099], [-7.183, 11.386, 22.099], [-4.52, 10.464, 22.099], [-1.857, 9.542, 22.099], [-6.65, 8.619, 22.099], [-3.988, 7.697, 22.099], [-1.325, 6.774, 22.099], [-5.585, 11.694, 24.452], [-2.922, 10.772, 24.452], [-8.248, 12.616, 24.452], [-5.053, 8.927, 24.452], [-2.39, 8.004, 24.452], [-7.716, 9.849, 24.452], [-6.118, 14.461, 24.452], [-3.455, 13.539, 24.452], [-8.781, 15.384, 24.452]]}, "run_times": ["search of a film's placings with PET-MAD (92 atoms): 23 s on 16 vCPUs (Intel Xeon).", "r²SCAN+rVV10 relaxation of a slab, 5 runs (36 to 92 atoms): 34 to 226 s each on 16 vCPUs (AMD EPYC, Intel Xeon)."]}